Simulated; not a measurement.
{"formula": "Sc6Ni2Pd", "space_group": "Immm", "property": "plasma frequency and Fermi velocity", "method": {"name": "r²SCAN", "program": "The DFT code and BoltzTraP2 26.3.1", "known_error": "In our tests on 28 metals, its plasma frequencies missed the measured ones by 13% in the median and were mostly too high, most of all in the magnets Fe and FeSn, at 1.7 and 2.6 times the measured."}, "notes": ["BoltzTraP2 interpolated the bands from 1879 irreducible k-points. The sums over the Fermi surface are at 300 K, without spin–orbit coupling. The plasma frequency is Drude's, unscreened. All electrons are taken to have one mean free path λ, which isn't calculated. Correlations that make electrons heavier are left out."], "values": {"plasma_frequency_eV": 1.94, "rms_fermi_velocity_1e5_m_per_s": 1.79, "resistivity_times_mean_free_path_1e-16_ohm_m2": 25.1, "lowest_plasma_frequency_eV": 1.59, "highest_plasma_frequency_eV": 2.16, "resistivity_times_mean_free_path_along_best_axis_1e-16_ohm_m2": 19.0, "resistivity_times_mean_free_path_along_worst_axis_1e-16_ohm_m2": 39.7}, "structure": {"cell": {"a": 8.763, "b": 8.943, "c": 8.836}, "sites": [["Sc", "8l", 0, 0.2019, 0.1733], ["Sc", "8m", 0.3025, 0, 0.2473], ["Sc", "8n", 0.3186, 0.2712, 0], ["Ni", "4e", 0.1482, 0, 0], ["Ni", "4i", 0, 0, 0.3745], ["Pd", "2b", 0, 0.5, 0.5], ["Pd", "2d", 0.5, 0, 0.5]], "relaxed_in": "r²SCAN", "starting_structure": "a calculated one from the Alexandria database"}, "ground_state": {"method": "r²SCAN", "program": "dft", "energy_above_hull_meV_per_atom": 21, "magnetic_order": "none"}, "notes_on_the_results": {"notes": ["The plasma frequency is 2.16 eV along b, 2.04 along c and 1.59 along a, with a root mean square of 1.94. On their own k-mesh, these sums have 0.87 states per eV and atom at the Fermi level.", "The resistivity times λ is 19.0 × 10⁻¹⁶ Ω m² along b, 24.1 along c and 39.7 along a, with a harmonic mean of 25.1."]}, "run_times": {"this_property": ["r²SCAN single point with band energies, 11 runs (18 atoms, 5×5×5 k-mesh): from 16 s (bands at 46 k-points) to 70 s (bands at 729 k-points) on 16 vCPUs (AMD EPYC), summing to 8.1 min.", "BoltzTraP2, band interpolation and Boltzmann transport, 5 runs (18 atoms, 12 bands): from 4 s (125 irreducible k-points) to 24 s (1,879 irreducible k-points) on 4 vCPUs (AMD EPYC), summing to 48 s.", "Together these used 2.2 vCPU-hours."]}}